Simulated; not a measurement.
{"series": "A film of tetragonal (P4mm) BaTiO₃ (001), 17 cation planes thick, at the polar bulk's lattice, between Pd(001) electrodes", "what_changes": "the film's endings", "about": "These values are gathered from the members' own records, and the series may have further members that aren't given here. A pair of members is compared in the methods that have both. The methods disagree on it if two put it in opposite orders, each by more than any stated margin, and it's otherwise too close to tell if one is within that margin. Signs are counted likewise. A percentage is null where the mean size is within the margin. Agreement between methods doesn't show that they're right.", "quantities": [{"quantity": "the electron barrier with the polarisation pointing away from the electrode, where HSE06 was also run in the whole stack, in eV", "methods_and_checks": ["Each is a shorted, periodic stack at 0 K, relaxed in r²SCAN+rVV10 in VASP from one domain, with interfaces that the learned potential PET-MAD proposed. The other methods are single points on that structure. The electrodes are strained onto the film, by amounts and in cells that can differ between members. An alloy is one ordered arrangement. A stack with an electrode of pure Fe, Co or Ni has collinear spin, and any other has no spin, even if it's magnetic. A barrier is the distance from the Fermi level to the film's band edge, extrapolated to its outermost cations along the straight line of the electrostatic potential at its middle's atoms, whose slope is the field. In a polar (001) fluorite that line is fitted with a tail from each face, which falls to 31% a plane, so its field is the one that the middle would have without the faces' distortions. The values with HSE06's edges are r²SCAN+rVV10's, moved by HSE06's shift of the edge in the film's bulk, so for one bulk their changes are r²SCAN+rVV10's own. These ideal interfaces miss our marks against measured ones, which are rough, oxidised and full of defects. Our 52 barriers with HSE06's edges are a mean of 0.6 eV (28%) off, counting three that we couldn't calculate as wholly wrong, and their changes between electrodes 0.47 eV (94%), with 71% of signs right. In GaN the Fermi level always came out too near the valence band, by up to 1.2 eV. In our own tests, HSE06 in the whole stack differed from its edges alone by a mean of 0.15 eV, and by up to 0.7 (25%). An electrode twice as thick moved two stacks' barriers by up to 0.07 eV (3%), and Quantum ESPRESSO matched VASP's PBEsol barriers to a mean of 0.01 eV (under 1%). Faces of nearly the same energy can have very different barriers, and the search can miss a lower one. Between HfO₂, Hf₀.₅Zr₀.₅O₂ and ZrO₂ on one electrode, beyond the usual shift between those films, 30% of the barriers differed by over 0.25 eV (14% of their mean), and the worst by 2.5 eV, which can reverse the change on switching. So such a difference may come from the face that was found, and not from the film or electrode."], "members": [{"member": "ending in BaO", "HSE06's edges on r²SCAN+rVV10's line-up": 1.63, "HSE06 in the whole stack": 1.72}, {"member": "ending in TiO₂", "note": "It has doubts on the k-mesh. ", "HSE06's edges on r²SCAN+rVV10's line-up": 0.8, "HSE06 in the whole stack": 0.76}], "agreement": {"margin": 0.05, "HSE06 in the whole stack against HSE06's edges on r²SCAN+rVV10's line-up": {"on_each_member's_sign": {"agree": 2, "disagree": 0}, "on_each_pair's_order": {"agree": 1, "disagree": 0}, "mean_difference": 0.025, "mean_absolute_difference_as_percent_of_the_mean_size": 5.3, "mean_absolute_difference_in_changes_between_members_as_percent_of_their_mean_size": 15.7}}}, {"quantity": "the electron barrier with the polarisation pointing towards the electrode, where HSE06 was also run in the whole stack, in eV", "methods_and_checks": ["Each is a shorted, periodic stack at 0 K, relaxed in r²SCAN+rVV10 in VASP from one domain, with interfaces that the learned potential PET-MAD proposed. The other methods are single points on that structure. The electrodes are strained onto the film, by amounts and in cells that can differ between members. An alloy is one ordered arrangement. A stack with an electrode of pure Fe, Co or Ni has collinear spin, and any other has no spin, even if it's magnetic. A barrier is the distance from the Fermi level to the film's band edge, extrapolated to its outermost cations along the straight line of the electrostatic potential at its middle's atoms, whose slope is the field. In a polar (001) fluorite that line is fitted with a tail from each face, which falls to 31% a plane, so its field is the one that the middle would have without the faces' distortions. The values with HSE06's edges are r²SCAN+rVV10's, moved by HSE06's shift of the edge in the film's bulk, so for one bulk their changes are r²SCAN+rVV10's own. These ideal interfaces miss our marks against measured ones, which are rough, oxidised and full of defects. Our 52 barriers with HSE06's edges are a mean of 0.6 eV (28%) off, counting three that we couldn't calculate as wholly wrong, and their changes between electrodes 0.47 eV (94%), with 71% of signs right. In GaN the Fermi level always came out too near the valence band, by up to 1.2 eV. In our own tests, HSE06 in the whole stack differed from its edges alone by a mean of 0.15 eV, and by up to 0.7 (25%). An electrode twice as thick moved two stacks' barriers by up to 0.07 eV (3%), and Quantum ESPRESSO matched VASP's PBEsol barriers to a mean of 0.01 eV (under 1%). Faces of nearly the same energy can have very different barriers, and the search can miss a lower one. Between HfO₂, Hf₀.₅Zr₀.₅O₂ and ZrO₂ on one electrode, beyond the usual shift between those films, 30% of the barriers differed by over 0.25 eV (14% of their mean), and the worst by 2.5 eV, which can reverse the change on switching. So such a difference may come from the face that was found, and not from the film or electrode."]}, {"quantity": "the electron barrier at the top electrode, with the polarisation pointing towards it, with HSE06's band edges, in eV", "methods_and_checks": ["Each is a shorted, periodic stack at 0 K, relaxed in r²SCAN+rVV10 in VASP from one domain, with interfaces that the learned potential PET-MAD proposed. The other methods are single points on that structure. The electrodes are strained onto the film, by amounts and in cells that can differ between members. An alloy is one ordered arrangement. A stack with an electrode of pure Fe, Co or Ni has collinear spin, and any other has no spin, even if it's magnetic. A barrier is the distance from the Fermi level to the film's band edge, extrapolated to its outermost cations along the straight line of the electrostatic potential at its middle's atoms, whose slope is the field. In a polar (001) fluorite that line is fitted with a tail from each face, which falls to 31% a plane, so its field is the one that the middle would have without the faces' distortions. The values with HSE06's edges are r²SCAN+rVV10's, moved by HSE06's shift of the edge in the film's bulk, so for one bulk their changes are r²SCAN+rVV10's own. These ideal interfaces miss our marks against measured ones, which are rough, oxidised and full of defects. Our 52 barriers with HSE06's edges are a mean of 0.6 eV (28%) off, counting three that we couldn't calculate as wholly wrong, and their changes between electrodes 0.47 eV (94%), with 71% of signs right. In GaN the Fermi level always came out too near the valence band, by up to 1.2 eV. In our own tests, HSE06 in the whole stack differed from its edges alone by a mean of 0.15 eV, and by up to 0.7 (25%). An electrode twice as thick moved two stacks' barriers by up to 0.07 eV (3%), and Quantum ESPRESSO matched VASP's PBEsol barriers to a mean of 0.01 eV (under 1%). Faces of nearly the same energy can have very different barriers, and the search can miss a lower one. Between HfO₂, Hf₀.₅Zr₀.₅O₂ and ZrO₂ on one electrode, beyond the usual shift between those films, 30% of the barriers differed by over 0.25 eV (14% of their mean), and the worst by 2.5 eV, which can reverse the change on switching. So such a difference may come from the face that was found, and not from the film or electrode."]}, {"quantity": "the electron barrier at the top electrode, with the polarisation pointing towards it, in eV", "methods_and_checks": ["Each is a shorted, periodic stack at 0 K, relaxed in r²SCAN+rVV10 in VASP from one domain, with interfaces that the learned potential PET-MAD proposed. The other methods are single points on that structure. The electrodes are strained onto the film, by amounts and in cells that can differ between members. An alloy is one ordered arrangement. A stack with an electrode of pure Fe, Co or Ni has collinear spin, and any other has no spin, even if it's magnetic. A barrier is the distance from the Fermi level to the film's band edge, extrapolated to its outermost cations along the straight line of the electrostatic potential at its middle's atoms, whose slope is the field. In a polar (001) fluorite that line is fitted with a tail from each face, which falls to 31% a plane, so its field is the one that the middle would have without the faces' distortions. These ideal interfaces miss our marks against measured ones, which are rough, oxidised and full of defects. Our 52 barriers with HSE06's edges are a mean of 0.6 eV (28%) off, counting three that we couldn't calculate as wholly wrong, and their changes between electrodes 0.47 eV (94%), with 71% of signs right. In GaN the Fermi level always came out too near the valence band, by up to 1.2 eV. In our own tests, HSE06 in the whole stack differed from its edges alone by a mean of 0.15 eV, and by up to 0.7 (25%). An electrode twice as thick moved two stacks' barriers by up to 0.07 eV (3%), and Quantum ESPRESSO matched VASP's PBEsol barriers to a mean of 0.01 eV (under 1%). Faces of nearly the same energy can have very different barriers, and the search can miss a lower one. Between HfO₂, Hf₀.₅Zr₀.₅O₂ and ZrO₂ on one electrode, beyond the usual shift between those films, 30% of the barriers differed by over 0.25 eV (14% of their mean), and the worst by 2.5 eV, which can reverse the change on switching. So such a difference may come from the face that was found, and not from the film or electrode."], "members": [{"member": "ending in BaO", "r²SCAN+rVV10": 0.94, "PBEsol": 0.79, "LDA": 0.72, "RPBE": 0.84, "TASK": 1.08}, {"member": "ending in TiO₂", "note": "It has doubts on the k-mesh. ", "r²SCAN+rVV10": -0.25, "PBEsol": -0.25, "LDA": -0.26, "RPBE": -0.25, "TASK": -0.25}], "agreement": {"margin": 0.05, "all methods": {"on_each_member's_sign": {"agree": 2, "disagree": 0}, "on_each_pair's_order": {"agree": 1, "disagree": 0}}, "PBEsol against r²SCAN+rVV10": {"on_each_member's_sign": {"agree": 2, "disagree": 0}, "on_each_pair's_order": {"agree": 1, "disagree": 0}, "mean_difference": -0.075, "mean_absolute_difference_as_percent_of_the_mean_size": 12.6, "mean_absolute_difference_in_changes_between_members_as_percent_of_their_mean_size": 12.6}, "LDA against r²SCAN+rVV10": {"on_each_member's_sign": {"agree": 2, "disagree": 0}, "on_each_pair's_order": {"agree": 1, "disagree": 0}, "mean_absolute_difference_as_percent_of_the_mean_size": 19.3, "mean_absolute_difference_in_changes_between_members_as_percent_of_their_mean_size": 17.6}, "RPBE against r²SCAN+rVV10": {"on_each_member's_sign": {"agree": 2, "disagree": 0}, "on_each_pair's_order": {"agree": 1, "disagree": 0}, "mean_difference": -0.05, "mean_absolute_difference_as_percent_of_the_mean_size": 8.4, "mean_absolute_difference_in_changes_between_members_as_percent_of_their_mean_size": 8.4}, "TASK against r²SCAN+rVV10": {"on_each_member's_sign": {"agree": 2, "disagree": 0}, "on_each_pair's_order": {"agree": 1, "disagree": 0}, "mean_difference": 0.07, "mean_absolute_difference_as_percent_of_the_mean_size": 11.8, "mean_absolute_difference_in_changes_between_members_as_percent_of_their_mean_size": 11.8}}}, {"quantity": "the electron barrier at the top electrode, with the polarisation pointing away from it, with HSE06's band edges, in eV", "methods_and_checks": ["Each is a shorted, periodic stack at 0 K, relaxed in r²SCAN+rVV10 in VASP from one domain, with interfaces that the learned potential PET-MAD proposed. The other methods are single points on that structure. The electrodes are strained onto the film, by amounts and in cells that can differ between members. An alloy is one ordered arrangement. A stack with an electrode of pure Fe, Co or Ni has collinear spin, and any other has no spin, even if it's magnetic. A barrier is the distance from the Fermi level to the film's band edge, extrapolated to its outermost cations along the straight line of the electrostatic potential at its middle's atoms, whose slope is the field. In a polar (001) fluorite that line is fitted with a tail from each face, which falls to 31% a plane, so its field is the one that the middle would have without the faces' distortions. The values with HSE06's edges are r²SCAN+rVV10's, moved by HSE06's shift of the edge in the film's bulk, so for one bulk their changes are r²SCAN+rVV10's own. These ideal interfaces miss our marks against measured ones, which are rough, oxidised and full of defects. Our 52 barriers with HSE06's edges are a mean of 0.6 eV (28%) off, counting three that we couldn't calculate as wholly wrong, and their changes between electrodes 0.47 eV (94%), with 71% of signs right. In GaN the Fermi level always came out too near the valence band, by up to 1.2 eV. In our own tests, HSE06 in the whole stack differed from its edges alone by a mean of 0.15 eV, and by up to 0.7 (25%). An electrode twice as thick moved two stacks' barriers by up to 0.07 eV (3%), and Quantum ESPRESSO matched VASP's PBEsol barriers to a mean of 0.01 eV (under 1%). Faces of nearly the same energy can have very different barriers, and the search can miss a lower one. Between HfO₂, Hf₀.₅Zr₀.₅O₂ and ZrO₂ on one electrode, beyond the usual shift between those films, 30% of the barriers differed by over 0.25 eV (14% of their mean), and the worst by 2.5 eV, which can reverse the change on switching. So such a difference may come from the face that was found, and not from the film or electrode."], "members": [{"member": "ending in BaO", "HSE06's edges on r²SCAN+rVV10's line-up": 1.63}, {"member": "ending in TiO₂", "note": "It has doubts on the k-mesh. ", "HSE06's edges on r²SCAN+rVV10's line-up": 0.8}]}, {"quantity": "the electron barrier at the top electrode, with the polarisation pointing away from it, in eV", "methods_and_checks": ["Each is a shorted, periodic stack at 0 K, relaxed in r²SCAN+rVV10 in VASP from one domain, with interfaces that the learned potential PET-MAD proposed. The other methods are single points on that structure. The electrodes are strained onto the film, by amounts and in cells that can differ between members. An alloy is one ordered arrangement. A stack with an electrode of pure Fe, Co or Ni has collinear spin, and any other has no spin, even if it's magnetic. A barrier is the distance from the Fermi level to the film's band edge, extrapolated to its outermost cations along the straight line of the electrostatic potential at its middle's atoms, whose slope is the field. In a polar (001) fluorite that line is fitted with a tail from each face, which falls to 31% a plane, so its field is the one that the middle would have without the faces' distortions. These ideal interfaces miss our marks against measured ones, which are rough, oxidised and full of defects. Our 52 barriers with HSE06's edges are a mean of 0.6 eV (28%) off, counting three that we couldn't calculate as wholly wrong, and their changes between electrodes 0.47 eV (94%), with 71% of signs right. In GaN the Fermi level always came out too near the valence band, by up to 1.2 eV. In our own tests, HSE06 in the whole stack differed from its edges alone by a mean of 0.15 eV, and by up to 0.7 (25%). An electrode twice as thick moved two stacks' barriers by up to 0.07 eV (3%), and Quantum ESPRESSO matched VASP's PBEsol barriers to a mean of 0.01 eV (under 1%). Faces of nearly the same energy can have very different barriers, and the search can miss a lower one. Between HfO₂, Hf₀.₅Zr₀.₅O₂ and ZrO₂ on one electrode, beyond the usual shift between those films, 30% of the barriers differed by over 0.25 eV (14% of their mean), and the worst by 2.5 eV, which can reverse the change on switching. So such a difference may come from the face that was found, and not from the film or electrode."], "members": [{"member": "ending in BaO", "r²SCAN+rVV10": 1.24, "PBEsol": 1.04, "LDA": 1.0, "RPBE": 1.1, "TASK": 1.47}, {"member": "ending in TiO₂", "note": "It has doubts on the k-mesh. ", "r²SCAN+rVV10": 0.4, "PBEsol": 0.29, "LDA": 0.27, "RPBE": 0.33}]}, {"quantity": "the upward polarisation in the film's middle, as a share of the bulk's at the same strain, after relaxing from the upward state", "methods_and_checks": ["Each is a shorted, periodic stack at 0 K, relaxed in r²SCAN+rVV10 in VASP from one domain, with interfaces that the learned potential PET-MAD proposed. The other methods are single points on that structure. The electrodes are strained onto the film, by amounts and in cells that can differ between members. An alloy is one ordered arrangement. A stack with an electrode of pure Fe, Co or Ni has collinear spin, and any other has no spin, even if it's magnetic. The barriers' changes on switching also miss our mark. Eight are a mean of 0.7 eV (130%) from measured ones, which is worse than guessing no change. SrRuO₃'s screening length on BaTiO₃ is 2.1 and 3.4 times two measured ones. An electrode twice as thick moved two stacks' changes by 0.05 eV (14 and 10%). Faces of nearly the same energy can have very different barriers, and the search can miss a lower one. Between HfO₂, Hf₀.₅Zr₀.₅O₂ and ZrO₂ on one electrode, beyond the usual shift between those films, 30% of the barriers differed by over 0.25 eV (14% of their mean), and the worst by 2.5 eV, which can reverse the change on switching. So such a difference may come from the face that was found, and not from the film or electrode."], "members": [{"member": "ending in BaO", "r²SCAN+rVV10": 0.92}, {"member": "ending in TiO₂", "note": "It has doubts on the k-mesh. ", "r²SCAN+rVV10": 0.76}]}, {"quantity": "the top electrode's electron barrier with the polarisation pointing away from it, less that with it pointing towards it, in eV", "methods_and_checks": ["Each is a shorted, periodic stack at 0 K, relaxed in r²SCAN+rVV10 in VASP from one domain, with interfaces that the learned potential PET-MAD proposed. The other methods are single points on that structure. The electrodes are strained onto the film, by amounts and in cells that can differ between members. An alloy is one ordered arrangement. A stack with an electrode of pure Fe, Co or Ni has collinear spin, and any other has no spin, even if it's magnetic. A barrier is the distance from the Fermi level to the film's band edge, extrapolated to its outermost cations along the straight line of the electrostatic potential at its middle's atoms, whose slope is the field. In a polar (001) fluorite that line is fitted with a tail from each face, which falls to 31% a plane, so its field is the one that the middle would have without the faces' distortions. A cubic electrode on a perovskite starts from one registry in both polarities, and otherwise each polarity has its own lowest interfaces. A change in their bonding can outweigh the imperfect screening, and reverse the sign. The barriers' changes on switching also miss our mark. Eight are a mean of 0.7 eV (130%) from measured ones, which is worse than guessing no change. SrRuO₃'s screening length on BaTiO₃ is 2.1 and 3.4 times two measured ones. An electrode twice as thick moved two stacks' changes by 0.05 eV (14 and 10%). Faces of nearly the same energy can have very different barriers, and the search can miss a lower one. Between HfO₂, Hf₀.₅Zr₀.₅O₂ and ZrO₂ on one electrode, beyond the usual shift between those films, 30% of the barriers differed by over 0.25 eV (14% of their mean), and the worst by 2.5 eV, which can reverse the change on switching. So such a difference may come from the face that was found, and not from the film or electrode."]}, {"quantity": "the top electrode's effective screening length, in Å", "methods_and_checks": ["Each is a shorted, periodic stack at 0 K, relaxed in r²SCAN+rVV10 in VASP from one domain, with interfaces that the learned potential PET-MAD proposed. The other methods are single points on that structure. The electrodes are strained onto the film, by amounts and in cells that can differ between members. An alloy is one ordered arrangement. A stack with an electrode of pure Fe, Co or Ni has collinear spin, and any other has no spin, even if it's magnetic. A barrier is the distance from the Fermi level to the film's band edge, extrapolated to its outermost cations along the straight line of the electrostatic potential at its middle's atoms, whose slope is the field. In a polar (001) fluorite that line is fitted with a tail from each face, which falls to 31% a plane, so its field is the one that the middle would have without the faces' distortions. The effective screening length is ε₀ times the barrier's change on switching, over the displacement field's. A cubic electrode on a perovskite starts from one registry in both polarities, and otherwise each polarity has its own lowest interfaces. A change in their bonding can outweigh the imperfect screening, and reverse the sign. The barriers' changes on switching also miss our mark. Eight are a mean of 0.7 eV (130%) from measured ones, which is worse than guessing no change. SrRuO₃'s screening length on BaTiO₃ is 2.1 and 3.4 times two measured ones. An electrode twice as thick moved two stacks' changes by 0.05 eV (14 and 10%). Faces of nearly the same energy can have very different barriers, and the search can miss a lower one. Between HfO₂, Hf₀.₅Zr₀.₅O₂ and ZrO₂ on one electrode, beyond the usual shift between those films, 30% of the barriers differed by over 0.25 eV (14% of their mean), and the worst by 2.5 eV, which can reverse the change on switching. So such a difference may come from the face that was found, and not from the film or electrode."]}, {"quantity": "the field along the polarisation, in MV/cm", "methods_and_checks": ["Each is a shorted, periodic stack at 0 K, relaxed in r²SCAN+rVV10 in VASP from one domain, with interfaces that the learned potential PET-MAD proposed. The other methods are single points on that structure. The electrodes are strained onto the film, by amounts and in cells that can differ between members. An alloy is one ordered arrangement. A stack with an electrode of pure Fe, Co or Ni has collinear spin, and any other has no spin, even if it's magnetic. A barrier is the distance from the Fermi level to the film's band edge, extrapolated to its outermost cations along the straight line of the electrostatic potential at its middle's atoms, whose slope is the field. In a polar (001) fluorite that line is fitted with a tail from each face, which falls to 31% a plane, so its field is the one that the middle would have without the faces' distortions. A cubic electrode on a perovskite starts from one registry in both polarities, and otherwise each polarity has its own lowest interfaces. A change in their bonding can outweigh the imperfect screening, and reverse the sign. The barriers' changes on switching also miss our mark. Eight are a mean of 0.7 eV (130%) from measured ones, which is worse than guessing no change. SrRuO₃'s screening length on BaTiO₃ is 2.1 and 3.4 times two measured ones. An electrode twice as thick moved two stacks' changes by 0.05 eV (14 and 10%). Faces of nearly the same energy can have very different barriers, and the search can miss a lower one. Between HfO₂, Hf₀.₅Zr₀.₅O₂ and ZrO₂ on one electrode, beyond the usual shift between those films, 30% of the barriers differed by over 0.25 eV (14% of their mean), and the worst by 2.5 eV, which can reverse the change on switching. So such a difference may come from the face that was found, and not from the film or electrode."]}]}